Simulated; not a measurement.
{"formula": "BaAu4Zn6", "space_group": "P-6m2", "property": "electric field gradients and quadrupole couplings", "method": {"name": "r²SCAN", "program": "dft", "known_error": "These runs use's own PAW data, which differ from the ground state's."}, "notes": ["The gradients are for atoms at rest. Vzz is the tensor's principal value of largest size. A coupling is the size of eQVzz/h, for the isotope's tabulated quadrupole moment Q (Stone, IAEA, INDC(NDS)-0833, 2021). A site's number counts its element's sites in the structure's order.", "Spin–orbit coupling is left out, which can move the gradients at and beside Au. In our tests it moved some heavy elements' by next to nothing, and Bi's in Bi₂Se₃ by over half."], "caution": "Some of these results are doubtful; see the notes after them.", "values": {"sites": {"Ba": {"Vzz_1e21_V_per_m2": -4.31, "asymmetry": 0.0, "isotope": "137Ba", "quadrupole_coupling_size_MHz": 24.6, "highest_NQR_line_MHz": 12.3}, "Au1": {"Vzz_1e21_V_per_m2": -13.1, "asymmetry": 0.0, "Vzz_axis": "along c", "isotope": "197Au", "quadrupole_coupling_size_MHz": 173, "highest_NQR_line_MHz": 86.7}, "Au2": {"Vzz_1e21_V_per_m2": -3.68, "asymmetry": 0.71, "Vzz_axis": "at right angles to c", "isotope": "197Au", "quadrupole_coupling_size_MHz": 48.7, "highest_NQR_line_MHz": 26.3}, "Zn1": {"Vzz_1e21_V_per_m2": -1.04, "asymmetry": 0.89, "isotope": "67Zn", "quadrupole_coupling_size_MHz": 3.06, "highest_NQR_line_MHz": 0.823}, "Zn2": {"Vzz_1e21_V_per_m2": -2.41, "asymmetry": 0.3, "isotope": "67Zn", "quadrupole_coupling_size_MHz": 7.12, "highest_NQR_line_MHz": 2.1}}}, "structure": {"cell": {"a": 7.378, "c": 4.359}, "sites": [["Ba", "1a", 0, 0, 0], ["Au", "1c", "1/3", "2/3", 0], ["Au", "3k", 0.7986, 0.2014, 0.5], ["Zn", "3j", 0.5398, 0.4602, 0], ["Zn", "3k", 0.2099, 0.7901, 0.5]], "relaxed_in": "r²SCAN", "starting_structure": "a calculated one from the Alexandria database"}, "ground_state": {"method": "r²SCAN", "program": "dft", "energy_above_hull_meV_per_atom": 45, "magnetic_order": "none"}, "notes_on_the_results": {"notes": ["At Au1, a coarser mesh of k-points changes the gradient by 14%.", "At Au2, a coarser mesh of k-points changes the gradient by 17%.", "By Löwdin's projections in the DFT code, Au1's d orbitals hold 9.76 electrons, and dxy + dx²−y² − (dxz + dyz)/2 − dz² is +0.01, with z along the axis of Vzz; Au2's d orbitals hold 9.75 electrons, and dxy + dx²−y² − (dxz + dyz)/2 − dz² is 0.00, with z along the axis of Vzz. These counts move charge from anions to cations, so they compare only between sites with like neighbours, and to about 0.03 electron. A positive imbalance makes Vzz more positive, but uneven p orbitals, which aren't counted, often outweigh it.", "The gradient at Au1 and Au2 is less sure than the known error says. Those of linear gold(I) were 11 to 38% too small, and those of square-planar gold(III) up to 1.9 mm/s off, most of all where the measured one is near zero.", "At Ba, Zn1 and Zn2, a coarser mesh of k-points may change the gradient by up to a quarter, or by 0.04 × 10²¹ V/m² where it is small.", "Where the asymmetry is near 1, Vzz's sign and axis say little."]}, "run_times": {"this_property": ["r²SCAN single point with electric field gradients (11 atoms, 1,215 k-points): 46 s on 4 vCPUs (Intel Xeon).", "r²SCAN single point with electric field gradients on a coarser k-mesh as a check (11 atoms, 588 k-points): 53 s on 4 vCPUs (Intel Xeon).", "r²SCAN single point (11 atoms, 588 k-points): 53 s on 4 vCPUs (AMD EPYC).", "Together these used 10 vCPU-minutes."]}}